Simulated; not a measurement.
{"formula": "Sr6SnO8", "space_group": "Fm-3m", "property": "Bader charges", "method": {"name": "r²SCAN, with Bader's analysis of the density", "program": "our DFT code", "known_error": "In our tests on over 100 crystals, our DFT code's and VASP's mean charges of an element differed by 0.01 e in the median, and by about 0.3 e at most, in perchlorates, where our DFT code's match a calculation with all the electrons."}, "notes": ["Sites are numbered by element in the order of the structure's list, and are given only where an element's atoms differ by 0.05 e or more.", "A Bader charge is not an oxidation state: in a salt it's usually smaller, and in an alloy it also counts how the atoms share the space.", "Our own script averages the atoms' charges, and gives any maximum of the density on a bond between two like atoms of a non-metal or metalloid to those atoms.", "The values leave out spin–orbit coupling.", "The remaining notes are on the crystal's structure and ground state.", "The gap in r²SCAN is typically 20 to 30% too narrow, by our tests."], "structure": {"cell": {"a": 10.135}, "sites": [["Sr", "24d", 0, 0.25, 0.25], ["Sn", "4a", 0, 0, 0], ["O", "8c", 0.25, 0.25, 0.25], ["O", "24e", 0.2105, 0, 0]], "relaxed_in": "r²SCAN", "starting_structure": "a calculated one, made by putting other elements into a structure from the Materials Project or the Crystallography Open Database and relaxing it with the learned potential PET-OMat"}, "values": {"mean_charges_e": {"Sr": 1.56, "Sn": 2.42, "O": -1.47}, "charges_of_unlike_sites_e": {"O1": -1.52, "O2": -1.46}, "mean_basin_volumes_Å3": {"Sr": 17.4, "Sn": 10.6, "O": 17.6}}, "ground_state": {"method": "r²SCAN", "program": "our DFT code", "energy_above_hull_meV_per_atom": 31, "magnetic_order": "none"}, "run_times": {"this_property": ["Our DFT code, r²SCAN single point with Bader charges (15 atoms, 6×6×6 k-mesh): 16 s on 4 vCPUs (Intel Xeon)."]}}